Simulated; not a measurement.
{"formula": "AgSb2TeS3", "space_group": "R-3m", "property": "Mössbauer parameters", "of": {"nucleus": "121Sb"}, "method": {"name": "r²SCAN+rVV10", "program": "dft", "known_error": "In our tests its isomer shifts missed 16 measured ones by 0.5 mm/s on average, and its quadrupole couplings missed 83 measured ones of various elements, three of them Sb's, by 10% in the median."}, "notes": ["The parameters are for atoms at rest. Velocities are for the γ ray of 37.13 keV. The coupling is eQVzz, for the ground level's tabulated quadrupole moment Q of −543 mb (Stone, IAEA, INDC(NDS)-0833, 2021). A site's number counts its element's sites in the structure's order.", "The isomer shift is against InSb, from the density at the nucleus by a straight line that is fitted to the measured shifts of 16 sites. In our tests that line put InSb itself at +0.47 mm/s, and not at zero. How well it ranks similar crystals hasn't been tested.", "Spin–orbit coupling is left out, which can move the gradients at and beside Sb and Te. In our tests it moved some heavy elements' by next to nothing, and Bi's in Bi₂Se₃ by over half."], "structure": {"cell": {"a": 7.933, "c": 19.776}, "sites": [["Ag", "6c", 0, 0, 0.4146], ["Sb", "3a", 0, 0, 0], ["Sb", "9d", 0.5, 0, 0.5], ["Te", "6c", 0, 0, 0.2649], ["S", "18h", 0.155, 0.845, 0.0891]], "relaxed_in": "r²SCAN+rVV10", "starting_structure": "a calculated one from the Alexandria database"}, "values": {"sites": {"Sb1": {"isomer_shift_mm_per_s": -8.9, "quadrupole_coupling_mm_per_s": 0.71, "Vzz_1e21_V_per_m2": -1.61, "asymmetry": 0, "Vzz_axis": "along c"}, "Sb2": {"isomer_shift_mm_per_s": -5.7, "quadrupole_coupling_mm_per_s": 4.38, "Vzz_1e21_V_per_m2": -10.0, "asymmetry": 0.06, "Vzz_axis": "towards a neighbouring Te"}}, "mean_isomer_shift_mm_per_s": -6.5}, "ground_state": {"method": "r²SCAN+rVV10", "program": "dft", "energy_above_hull_meV_per_atom": 86, "magnetic_order": "none"}, "notes_on_the_results": {"notes": ["By Löwdin's projections, Sb1's valence shell holds 1.95 s and 2.23 p electrons, of which the p orbital along the axis of Vzz holds 0.75 electrons, and the two across it 0.74 each on average; Sb2's valence shell holds 1.84 s and 2.47 p electrons, of which the p orbital along the axis of Vzz holds 0.91 electrons, and the two across it 0.78 each on average. These counts move charge from anions to cations, so they compare only between sites with like neighbours, and to about 0.03 electron. In our tests an imbalance of under 0.2 electron followed the gradient poorly. In a few test crystals an s electron was worth about −19 mm/s of shift, and a p electron +1."]}, "run_times": {"this_property": ["r²SCAN+rVV10 single point with electric field gradients, 2 runs (14 atoms): 14 s (320 k-points) and 15 s (8×8×8 k-mesh) on 16 vCPUs (AMD EPYC).", "r²SCAN+rVV10 single point (14 atoms, 320 k-points): 17 s on 16 vCPUs (AMD EPYC).", "Together these used 12 vCPU-minutes."]}}